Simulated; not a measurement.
{"formula": "Ni2NbGa", "space_group": "Fm-3m", "property": "relaxed structure and ground state", "method": {"name": "vdW-DF3-opt2", "program": "VASP 6.6.1", "in_general": "The crystal is relaxed with density functional theory in VASP, a plane-wave PAW code, using vdW-DF3-opt2, a nonlocal van der Waals functional, with spin. DFT starts from a learned potential's guess (PET-MAD or PET-OMat) where that lies near the starting structure, and from the starting structure too where the guess goes far. A few collinear magnetic orders are tried wherever a moment survives, and the relaxation keeps the starting symmetry unless such an order lowers it. All this is at 0 K, for perfectly ordered crystals, without zero-point energy, spin–orbit coupling or a Hubbard U. VASP gives the energies, forces and stresses, and our own optimiser moves the atoms and the cell, with the stress corrected for the finite cutoff."}, "values": {"volume_Å3_per_atom": 13.17, "density_g_per_cm3": 8.83, "formation_energy_eV_per_atom": -0.352, "band_gap_eV": 0.0, "magnetic_order": "none"}, "structure": {"cell": {"a": 5.951}, "sites": [["Ni", "8c", 0.25, 0.25, 0.25], ["Nb", "4a", 0, 0, 0], ["Ga", "4b", 0.5, 0.5, 0.5]], "relaxed_in": "vdW-DF3-opt2", "starting_structure": "a calculated one from the Materials Project", "before_relaxation": {"space_group": "Fm-3m", "cell": {"a": 5.947}, "sites": [["Ni", "8c", 0.25, 0.25, 0.25], ["Nb", "4a", 0, 0, 0], ["Ga", "4b", 0.5, 0.5, 0.5]]}}, "notes_on_the_results": {"notes": ["Relaxed Ni₂NbGa: space group Fm-3m, 4 atoms in the primitive cell, 13.17 Å³ per atom, 8.83 g/cm³", "Neighbours: Ni has 4 Ga at 2.58 Å, 4 Nb at 2.58 Å and 6 Ni at 2.98 Å. Nb has 8 Ni at 2.58 Å and 6 Ga at 2.98 Å. Ga has 8 Ni at 2.58 Å and 6 Nb at 2.98 Å.", "Formation energy: −0.352 eV per atom, from ferromagnetic fcc Ni (space group Fm-3m), bcc Nb (space group Im-3m) and α-Ga (space group Cmce).", "Magnetism: no moments. No lower state came from starting with parallel spins.", "Band gap (vdW-DF3-opt2): none, so it is a metal. The density of states at the Fermi level, averaged over about 0.1 eV, is 0.56 per eV per atom."]}, "run_times": {"this_calculation": ["VASP, vdW-DF3-opt2 single point, 4 runs (4 atoms, light settings): from 22 s (5×5×5 k-mesh, spin-polarised) to 35 s (432 k-points, spin-polarised) on 16 vCPUs (AMD EPYC), summing to 1.8 min.", "The learned potential PET-OMat, finite-difference Hessian to precondition DFT's relaxation, 2 runs (4 atoms): 11 to 12 s each on 4 vCPUs (AMD EPYC).", "VASP, vdW-DF3-opt2 relaxation, 2 runs (4 atoms): 70 s (7×7×7 k-mesh, 2 steps) and 4.0 min (13×13×13 k-mesh, 3 steps) on 16 vCPUs (AMD EPYC).", "VASP, vdW-DF3-opt2 single point with band energies (4 atoms, 1,024 k-points, bands at 83 k-points): 64 s on 16 vCPUs (AMD EPYC).", "Together these used 2.2 vCPU-hours."]}}